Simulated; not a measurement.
{"formula": "Y2InGa", "space_group": "P4/mmm", "property": "orbital make-up of the electronic states", "method": {"name": "r²SCAN, with Löwdin's projections of the states", "program": "our DFT code", "known_error": "In our tests on 61 crystals, our DFT code and VASP agreed within 0.05 eV on a centre and 1 point on a share nine times in ten, but another choice of orbitals often changes a share by 10 to 60% of itself, and typically moves a centre by 0.1 eV, or by 0.3 for an early metal's d and 0.7 for a metal's p."}, "notes": ["Our DFT code projects the states on free atoms' orbitals, made orthogonal by Löwdin's method, and our own script averages over energy, so counts and shares are approximate.", "A shell's centre is the mean energy of the middle 80% of its filled states, over all its element's atoms, and its marks are the means around their 10% and 90% points. Its count includes its share of the bonds, so a formally empty shell has one too.", "Energies are from the Fermi level, and states are counted down to −17 eV. A shell may have gaps between its marks, so its centre is a mean and needn't be a level. Weight in a distant band can pull a mark far out, and the centre too.", "Densities of states are of both spins, and are converged to about 5%, except beside narrow peaks and in dips. Those at the Fermi level are averaged over about 0.1 eV, so beside a steep edge they take in its tail.", "The rest of the states lies in shells that aren't named, such as most elements' outer s, or in no orbital, as between the atoms. Most metals' empty p shells aren't projected on, so their neighbours' counts and shares take in part of that weight.", "The d shell of Y is wide enough to take in part of the neighbours' states, so its weight in the filled states and at the Fermi level can be too high.", "These states are calculated without spin–orbit coupling, which would split In 5p."], "values": {"filled_shells": {"Y 4d": {"electrons_per_atom": 2.1, "centre_eV": -2.1, "lower_mark_eV": -6.0, "upper_mark_eV": -0.4}, "In 5s": {"electrons_per_atom": 1.1, "centre_eV": -5.84, "lower_mark_eV": -7.4, "upper_mark_eV": -2.9}, "In 5p": {"electrons_per_atom": 2.2, "centre_eV": -2.25, "lower_mark_eV": -5.6, "upper_mark_eV": -0.7}, "Ga 4s": {"electrons_per_atom": 1.2, "centre_eV": -6.48, "lower_mark_eV": -7.8, "upper_mark_eV": -3.8}, "Ga 4p": {"electrons_per_atom": 2.2, "centre_eV": -2.11, "lower_mark_eV": -5.0, "upper_mark_eV": -0.7}}, "states_at_the_fermi_level_per_eV_per_atom": 0.49, "mean_states_per_eV_per_atom_in_ranges_from_the_fermi_level": {"−1.5 to 0 eV": 0.57, "−0.3 to 0 eV": 0.38, "0 to 0.3 eV": 0.63, "0 to 1.5 eV": 0.79}, "shares_at_the_fermi_level_percent": {"Y 4d": 69, "In 5p": 12, "Ga 4p": 9, "Ga 4s": 3, "In 5s": 2, "the rest": 5}, "states_at_the_fermi_level_per_eV_per_atom_of_its_element": {"Y 4d": 0.68, "In 5s": 0.041, "In 5p": 0.24, "Ga 4s": 0.059, "Ga 4p": 0.18}}, "structure": {"cell": {"a": 3.461, "c": 8.186}, "sites": [["Y", "2g", 0, 0, 0.2672], ["In", "1c", 0.5, 0.5, 0], ["Ga", "1d", 0.5, 0.5, 0.5]], "relaxed_in": "r²SCAN", "starting_structure": "a calculated one from the Alexandria database"}, "ground_state": {"method": "r²SCAN", "program": "our DFT code", "energy_above_hull_meV_per_atom": 75, "magnetic_order": "none"}, "notes_on_the_results": {"notes": ["Within 1.5 eV of the Fermi level the density of states, per eV and atom and averaged over about 0.1 eV, is highest (1.09) at +0.55 eV. Within 1.5 eV of the Fermi level it is lowest (0.36) at −0.15 eV."]}, "run_times": {"this_property": ["Our DFT code, r²SCAN single point with density of states (4 atoms, 500 k-points, 2,888-point k-mesh for the density of states): 18 s on 4 vCPUs (AMD EPYC)."]}}